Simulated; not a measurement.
{"formula": "Ra2FeWO6", "space_group": "I4/mmm", "property": "refractive index and optical absorption", "method": {"name": "r²SCAN+U by independent particles, moved to HSE06's gap, without excitons, local fields, phonons or spin–orbit coupling", "program": "dft", "known_error": "We have no test on magnets, and in our tests on 54 other crystals with direct gaps over 1.2 eV, it missed the refractive index measured below the gap by 3% on average."}, "notes": ["In a magnet one shift for all transitions is crude, and those within an ion's own shell, which colour many such crystals, are missing. If p, d or f levels of W form a band edge, spin–orbit coupling mixes them, which can brighten a weak or forbidden transition, though not one that parity forbids, and can shrink the spread between polarisations.", "The onsets share the error of HSE06's gap. In our tests on 44 magnetic insulators of 3d metals, HSE06 missed the measured gap, mostly an edge of absorption, by 0.7 eV on average, and was usually too wide.", "The remaining notes are on the crystal's structure and ground state.", "Nearly all the compounds of Ra from which the hull is built are copies of like elements' compounds, so a missing competing phase is likelier than usual.", "In our tests on oxides, the gap in r²SCAN with a U missed measured ones by 0.5 eV on average, and was about as often too wide as too narrow.", "r²SCAN+U can choose the wrong magnetic order, or give one to a crystal that really has none."], "caution": "Some of these results are doubtful; see the notes after them.", "values": {"refractive_index_at_long_wavelengths": 2.21, "electronic_permittivity": 4.89, "refractive_index_at_589_nm": 2.31, "refractive_index_at_589_nm_by_polarisation": {"across c": 2.32, "along c": 2.27}, "birefringence_at_long_wavelengths": 0.032, "birefringence_at_589_nm": 0.055, "abbe_number": null, "onset_of_direct_absorption_at_1_per_μm_eV": 2.99, "onset_above_band_gap_eV": 0.62, "onset_of_direct_absorption_at_10_per_μm_eV": 3.46, "direct_absorption_at_589_nm_per_μm": 0, "efficiency_of_an_ideal_solar_cell_0.5_μm_thick_by_direct_absorption_percent": 3.8}, "structure": {"cell": {"a": 5.954, "c": 8.046}, "sites": [["Ra", "4d", 0, 0.5, 0.25], ["Fe", "2a", 0, 0, 0], ["W", "2b", 0, 0, 0.5], ["O", "4e", 0, 0, 0.2576], ["O", "8h", 0.2708, 0.2708, 0]], "relaxed_in": "r²SCAN+U (U = 2.5 eV on Fe and 3 eV on W)", "starting_structure": "a guess, made by putting other elements into another crystal's structure, with its cell estimated from like compounds, by learned potentials and a fit to DFT's volumes"}, "ground_state": {"method": "r²SCAN+U", "program": "dft", "energy_above_hull_meV_per_atom": 0, "magnetic_order": "antiferromagnetic"}, "notes_on_the_results": {"notes": ["Every transition is moved up by 0.37 eV, which makes the least direct gap 2.37 eV, as in HSE06. That is also its band gap.", "The transition across r²SCAN+U's least direct gap is forbidden or nearly so: its Kane energy 2|p|²/m is under 0.01 eV. The first transition at that point whose mean Kane energy is 1 eV or more lies 2.11 eV higher.", "Direct absorption that is under 1 per μm, but can still matter in a thick piece, begins at the least direct gap of 2.37 eV.", "Some polarisation reaches 1 per μm at 2.96 eV, and at 3.81 eV all of them do, a spread of 0.84 eV. By axis, it is first reached at 2.98 eV across c and 3.71 eV along c. In between, the strongest absorption falls back to 0.83 per μm, at 3.68 eV.", "Up to 9 eV, the mean ε₂, smoothed by 0.1 eV, has peaks of 1.3 at 3.4 eV, 8.9 at 5.5 eV and 1.5 at 6.8 eV.", "The mean index rises by 0.0877 from 656 to 486 nm, for an Abbe number of 14.9, which doesn't count, since the crystal absorbs at or near those wavelengths.", "Sunlight (AM1.5G) offers 7.9 mA/cm² above the band gap of 2.37 eV, of which a film 500 nm thick on a mirror, with no reflection at its front, absorbs 2.1. With only the radiative loss of a perfect absorber with that gap, a film's efficiency would be 3.8%.", "The order of its spins splits polarisations that the given structure makes alike, so the spread of the onsets is unsure, and the birefringence may owe something to that order.", "The remaining notes are on the crystal's structure and ground state.", "The lowest calculated mixture of competing phases rests on the fitted energy of Fe, with which that metal's compounds are usually off by 0.1 eV for each of its atoms, and seldom by over 0.3. Alloys and other metal-rich compounds of Fe are left out in r²SCAN+U, and one of them might lower the mixture."]}, "run_times": {"this_property": ["HSE06 single point with band energies, 2 runs (20 atoms, 24 k-points, bands at 3 k-points, spin-polarised): 46 to 86 s each on 32 vCPUs (Intel Xeon).", "PBEsol+U single point, 2 runs (20 atoms, 15 k-points, spin-polarised): 10 to 11 s each on 4 vCPUs (AMD EPYC).", "PBEsol+U search for the lowest filling of the orbitals (20 atoms, 15 k-points, spin-polarised, light settings): 38 s on 4 vCPUs (AMD EPYC).", "r²SCAN+U single point with independent-particle optics, 2 runs (20 atoms, 256 k-points, spin-polarised): 52 s (1 k-point for the optics, 69 empty bands) and 55 min (101 empty bands, k·p interpolation between the k-points) on 16 vCPUs (Intel Xeon).", "Together these used 16 vCPU-hours."]}}